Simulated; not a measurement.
{"formula": "Zr2CuGa3", "space_group": "Cm", "property": "relaxed structure and formation energy", "method": {"name": "r²SCAN", "program": "dft", "known_error": "On alloys and other crystals with few anions or none in our tests, it missed measured formation enthalpies by 0.05 eV per atom and volumes by 1.5% on average. Its competing phases and elements may have used one too. Put on one zero, their energies agreed within 0.13 meV per atom in nine of ten, but about one magnetic run in fifty ended in another state."}, "notes": ["A learned potential took the relaxation's first steps, and DFT finished it. No distortion of lower symmetry was looked for, except any that an order of spins or orbitals brings, so the crystal may be unstable against one.", "The hull is built from a list of measured and predicted phases of these elements, in the same method. Most of those were relaxed by a learned potential and then loosely by DFT, which in a few left the potential's cell as it was.", "In our tests the cohesive energies of 22 transition metals missed by 0.4 eV per atom on average, and a compound carries its elements' errors in proportion.", "The states at the Fermi level are averaged over about 0.1 eV.", "A label such as Zr1 counts that element's sites, in the structure's order.", "The formation energy is relative to ω-Zr (lower in r²SCAN than its usual form), fcc Cu and α-Ga.", "Our list of phases has no other structure of this formula, so none was compared.", "The relaxed crystal is itself among the listed phases, one from the Materials Project."], "structure": {"cell": {"a": 9.916, "b": 4.118, "c": 6.592, "beta": 131.47}, "sites": [["Zr", "2a", 0, 0, 0], ["Zr", "2a", 0.0876, 0, 0.5922], ["Cu", "2a", 0.3758, 0, 0.1896], ["Ga", "2a", 0.3819, 0, 0.5937], ["Ga", "2a", 0.6913, 0, 0.4129], ["Ga", "2a", 0.7156, 0, 0.0073]], "relaxed_in": "r²SCAN", "before_relaxation": {"source": "a calculated one from the Materials Project", "space_group": "Cm", "cell": {"a": 9.907, "b": 4.127, "c": 6.586, "beta": 131.5}, "sites": [["Zr", "2a", 0, 0, 0], ["Zr", "2a", 0.084, 0, 0.5884], ["Cu", "2a", 0.3738, 0, 0.1857], ["Ga", "2a", 0.38, 0, 0.5927], ["Ga", "2a", 0.6901, 0, 0.4132], ["Ga", "2a", 0.7141, 0, 0.0047]]}}, "values": {"formation_energy_eV_per_atom": -0.596, "energy_above_hull_meV_per_atom": 0, "cohesive_energy_eV_per_atom": 4.56, "band_gap_eV": 0.0, "states_at_fermi_level_per_eV_per_atom": 0.33, "unenhanced_sommerfeld_coefficient_mJ_per_K2_per_mol_of_atoms": 0.78, "density_g_per_cm3": 7.49, "volume_Å3_per_atom": 16.81, "magnetic_order": "none", "dimensions_of_bonding": 3, "is_polar": true, "nearest_neighbours_Å": {"Cu–Ga": 2.38, "Ga–Ga": 2.5, "Zr–Ga": 2.85}, "neighbours": {"Zr1": "9 Ga at 2.85 to 3.17 Å, 3 Cu (1 at 3.05 and 2 at 3.06 Å) and 4 Zr (1 at 3.33, 1 at 3.39 and 2 at 3.69 Å)", "Zr2": "9 Ga at 2.88 to 3.27 Å, 3 Cu (2 at 2.88 and 1 at 2.96 Å) and 4 Zr (1 at 3.33, 1 at 3.39 and 2 at 3.69 Å)", "Cu": "4 Ga (2 at 2.38, 1 at 2.42 and 1 at 2.62 Å) and 6 Zr at 2.88 to 3.06 Å", "Ga1": "3 Ga (2 at 2.50 and 1 at 2.54 Å), 1 Cu at 2.62 Å and 6 Zr at 2.90 to 3.17 Å", "Ga2": "1 Cu at 2.42 Å, 3 Ga (2 at 2.50 and 1 at 2.84 Å) and 6 Zr at 2.88 to 3.27 Å", "Ga3": "2 Cu at 2.38 Å, 2 Ga at 2.54 and 2.84 Å and 6 Zr at 2.85 to 3.10 Å"}, "lowest_mixture_of_other_formulas": [{"formula": "Zr3Cu4Ga4", "space_group": "Immm", "share_of_atoms": 0.458, "formation_energy_eV_per_atom": -0.483, "structure_is_from": "Alexandria"}, {"formula": "Zr3Ga5", "space_group": "Cmcm", "share_of_atoms": 0.333, "formation_energy_eV_per_atom": -0.673, "structure_is_from": "the Materials Project"}, {"formula": "Zr2Ga3", "space_group": "Fdd2", "share_of_atoms": 0.208, "formation_energy_eV_per_atom": -0.686, "structure_is_from": "the Materials Project"}], "energy_above_that_mixture_meV_per_atom": -7}, "notes_on_the_results": {"notes": ["No lower state came from starting with parallel spins."]}, "run_times": {"relaxation_and_ground_state": ["The learned potential PET-MAD, first guess at the structure, which DFT may not use (6 atoms): 13 s on 4 vCPUs (AMD EPYC).", "r²SCAN single point, 5 runs (6 atoms): from 12 s (360 k-points, light settings) to 30 s (1,008 k-points) on 4 vCPUs (AMD EPYC), summing to 1.7 min.", "r²SCAN relaxation, 2 runs (6 atoms): 18 s (360 k-points, 7 steps) and 43 s (1,008 k-points, 5 steps) on 16 vCPUs.", "r²SCAN single point with band energies (6 atoms, 480 k-points, bands at 641 k-points): 19 s on 16 vCPUs (AMD EPYC).", "Together these used 29 vCPU-minutes."]}}